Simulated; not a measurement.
{"formula": "KCdPS4", "space_group": "P2_1/m", "property": "refractive index and optical absorption", "method": {"name": "r²SCAN+rVV10 by independent particles, moved to HSE06's gap, without excitons, local fields, phonons or spin–orbit coupling", "program": "dft", "known_error": "In our tests on 54 crystals with direct gaps over 1.2 eV, it missed the refractive index measured below the gap by 3% on average, while Abbe numbers were about a quarter too high, and absorption near the edge was often only half the measured."}, "notes": ["Local fields, which are strong in a molecule or a molecular ion, would lower the index most along its bonds, and can halve the birefringence.", "The onsets share the error of HSE06's gap. In our tests on 150 semiconductors to which it gave 1 to 4 eV, HSE06 missed the measured gap by 0.3 eV on average, and was up to about 1 eV too narrow in ionic ones.", "The remaining notes are on the crystal's structure and ground state.", "The gap in r²SCAN+rVV10 is typically 20 to 30% too narrow, by our tests."], "structure": {"cell": {"a": 6.232, "b": 6.679, "c": 8.301, "beta": 107.14}, "sites": [["K", "2e", 0.2595, 0.25, 0.0647], ["Cd", "2e", 0.2296, 0.25, 0.5457], ["P", "2e", 0.7856, 0.25, 0.6744], ["S", "2e", 0.5813, 0.25, 0.433], ["S", "2e", 0.5979, 0.25, 0.8366], ["S", "4f", 0.0017, 0.0088, 0.7145]], "relaxed_in": "r²SCAN+rVV10", "starting_structure": "a calculated one from the Alexandria database"}, "values": {"refractive_index_at_long_wavelengths": 2.2, "electronic_permittivity": 4.82, "refractive_index_at_589_nm": 2.28, "refractive_index_at_589_nm_by_polarisation": {"at 29° from c": 2.23, "along b": 2.26, "at 12° from a": 2.36}, "birefringence_at_long_wavelengths": 0.106, "birefringence_at_589_nm": 0.131, "abbe_number": 18, "onset_of_direct_absorption_at_1_per_μm_eV": 3.24, "onset_above_band_gap_eV": 0.14, "onset_of_direct_absorption_at_10_per_μm_eV": 4.05, "direct_absorption_at_589_nm_per_μm": 0, "efficiency_of_an_ideal_solar_cell_0.5_μm_thick_by_direct_absorption_percent": 2.2}, "ground_state": {"method": "r²SCAN+rVV10", "program": "dft", "energy_above_hull_meV_per_atom": 7, "magnetic_order": "none"}, "notes_on_the_results": {"notes": ["Every transition is moved up by 0.68 eV, which makes the least direct gap 3.18 eV, as in HSE06. The band gap in HSE06 is 3.10 eV, and without phonons nothing is absorbed between the two.", "The transition across r²SCAN+rVV10's least direct gap, at Γ, is forbidden or nearly so: its Kane energy 2|p|²/m is under 0.01 eV. The first transition at that point whose mean Kane energy is 1 eV or more lies 1.11 eV higher.", "Some polarisation reaches 1 per μm at 3.21 eV, and at 3.82 eV all of them do, a spread of 0.61 eV. The first polarisation lies along b and the last at 41° from c, 90° apart.", "Up to 10 eV, the mean ε₂, smoothed by 0.1 eV, has peaks of 7.4 at 5.9 eV, 7.3 at 7.6 eV and 8.5 at 8.7 eV.", "Sunlight (AM1.5G) offers 1.4 mA/cm² above the band gap of 3.10 eV, of which a film 500 nm thick on a mirror, with no reflection at its front, absorbs 0.9 by direct transitions. With only the radiative loss of a perfect absorber with that gap, a film's efficiency would be 2.2%."]}, "run_times": {"this_property": ["HSE06 single point with band energies (14 atoms, 30 k-points, bands at 9 k-points): 34 s on 16 vCPUs (Intel Xeon).", "r²SCAN+rVV10 single point with independent-particle optics (14 atoms, 60 k-points, 120 bands, k·p interpolation between the k-points): 75 s on 4 vCPUs (Intel Xeon).", "r²SCAN+rVV10 single point with independent-particle optics (14 atoms, 60 k-points, 1 k-point for the optics, 28 empty bands): 53 s on 4 vCPUs (Intel Xeon).", "Together these used 18 vCPU-minutes."]}}